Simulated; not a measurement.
{"material": "Fm-3m TiC(100) on Im-3m Nb(100)", "family": "joints between two conductors", "design": {"substrate": "Nb", "film": "TiC", "fit": 1}, "method": "One abrupt interface between two stoichiometric slabs in vacuum, at 0 K, with the film strained to the substrate. Indices are on the axes of each space group's standard setting. Each crystal was relaxed beforehand in r²SCAN+rVV10 in VASP. The learned potential PET-MAD ranked its faces and endings, and with D3 chose the arrangement, and but for magnetic metals and some other magnets set the film's thinning and inner displacements and each slab's far face, which DFT holds as they are. r²SCAN+rVV10 in our DFT code (PAW, 480 eV, dipole correction) relaxed up to 6 Å on each side of the interface, and the same atoms of each slab alone, for up to three pairs of endings. The values are those of the pair with the highest work of separation less the cost of its two cuts, which is the potential's less what the bare slabs gain in DFT.", "check_against_measurements": {"summary": "The works were compared with published values for 30 pairs. The 6 pairs of solid elements, whose values rest on estimated surface energies, were 0.27 J/m² off (root mean square), but the 24 of a metal on a carbide, nitride or boride, mostly measured as liquid drops and then raised by 28% (the median by which the solid metals' calculated surface energies exceed their liquids' measured surface tensions), were 1.3 J/m² too high on average, and their differences hardly beat predicting none (1.15 against 1.26 J/m²). The work functions of 41 faces, nearly all of elements, were 0.31 eV off, and 0.11 eV too low on average. Works between other compounds, and the distance, are unchecked. About a fifth of the library was added after this comparison: most of its magnets, ordered alloys and semimetals, every crystal of over 24 atoms, and those with Pr, Nd or a noble gas.", "properties": {"work of separation": {"bar": "missed, with an error in a change of 1.18 J/m², against a bar of 0.45 and 1.44 for predicting no change", "least_change_taken_as_resolved": "1.45 J/m²"}, "contact potential": {"bar": "missed, with an error in a change of 0.41 eV, against a bar of 0.30 and 0.82 for predicting no change", "least_change_taken_as_resolved": "0.45 eV"}}}, "warnings": ["Nothing tests how far the two crystals would react in time, or whether this interface could be grown. Other faces, endings or oxygen contents can give very different values."], "caution": "Some of these results are doubtful; see the notes after them.", "substrate": {"formula": "Nb", "space_group": "Im-3m", "lattice_lengths_A": [3.294, 3.294, 3.294], "face": "(100)", "cells_in_the_ending": 1, "outer_planes_before_relaxing": "Nb, Nb at 1.6 Å", "bare_work_function_eV": 3.64}, "film": {"formula": "TiC", "space_group": "Fm-3m", "lattice_lengths_A": [4.326, 4.326, 4.326], "face": "(100)", "cells_in_the_ending": 1, "outer_planes_before_relaxing": "TiC, TiC at 2.2 Å", "on_the_relaxed_bare_face": "each element's outermost atom lies at a depth of 0.0 Å for C and 0.1 Å for Ti", "note": "The lattice lengths are the unstrained crystal's, and the bare levels the strained film's.", "bare_work_function_eV": 4.51}, "fit": "5 cells of TiC(100) on 4 of Nb(100), with [031] along [001], in 43.4 Å² and 88 atoms; the film is strained by −3.7% and −3.7% in the plane and +1.9% along its normal", "values": {"work_of_separation_J_per_m2": 3.71, "shortest_distance_across_A": 2.23, "contact_potential_eV": 0.87}, "standard_errors": {}, "definitions": {"work_of_separation_J_per_m2": "The energy to part the interface into two relaxed slabs, with the film still strained.", "shortest_distance_across_A": "The shortest distance between an atom of the substrate and one of the film.", "contact_potential_eV": "The film's work function less the substrate's, on the bare faces that join."}, "search": ["the learned potential PET-MAD, with D3's dispersion, relaxed 32 placings, and has a work of separation of 4.30 J/m² for this one", "TiC ends, before relaxing and in one cell of its face, in TiC, TiC at 2.2 Å"], "other_endings": [], "bonding": "shortest distance across 2.23 Å (C–Nb, the film's atom first); contacts within 1.17 times their covalent radii and 0.7 Å of both atoms' shortest: C–Nb 20.7 per nm² at 2.23–2.45 Å, Ti–Nb 9.2 per nm² at 2.71–2.72 Å", "structure": {"cell_A": [[6.588, 0.0, 0.0], [0.0, 6.588, 0.0], [0.0, 0.0, 36.0]], "symbols": "Nb Nb Nb Nb Nb Nb Nb Nb Nb Nb Nb Nb Nb Nb Nb Nb Nb Nb Nb Nb Nb Nb Nb Nb Nb Nb Nb Nb Ti C Ti C Ti C Ti C Ti C Ti C Ti C Ti C Ti C Ti C Ti C Ti C Ti C Ti C Ti C Ti C Ti C Ti C Ti C Ti C Ti C Ti C Ti C Ti C Ti C Ti C Ti C Ti C Ti C Ti C", "substrate_atoms": 28, "positions_from_the_learned_potential_A": [[3.29, 6.58, 6.52], [1.65, 1.64, 7.98], [0.0, 0.0, 9.64], [1.65, 1.65, 11.31], [0.04, 0.06, 12.94], [1.65, 1.66, 14.54], [0.35, 0.25, 16.31], [3.29, 3.29, 6.52], [1.65, 4.94, 7.98], [0.0, 3.29, 9.64], [1.65, 4.94, 11.31], [6.54, 3.33, 12.93], [1.65, 4.95, 14.56], [6.36, 3.64, 16.31], [6.58, 6.58, 6.52], [4.94, 1.64, 7.98], [3.29, 0.0, 9.64], [4.94, 1.65, 11.31], [3.35, 6.56, 12.94], [4.95, 1.66, 14.67], [3.54, 6.26, 16.31], [6.58, 3.29, 6.52], [4.94, 4.94, 7.98], [3.29, 3.29, 9.64], [4.94, 4.94, 11.31], [3.27, 3.25, 12.93], [4.95, 4.95, 14.54], [2.97, 3.07, 16.31], [1.66, 4.95, 29.36], [2.32, 0.34, 29.48], [2.32, 0.34, 27.23], [1.66, 4.95, 27.26], [1.66, 4.95, 25.05], [2.32, 0.34, 25.07], [2.32, 0.36, 22.88], [1.66, 4.95, 22.87], [1.66, 4.96, 20.84], [2.31, 0.33, 20.65], [2.3, 0.37, 18.59], [1.66, 4.95, 17.06], [2.98, 2.32, 29.36], [3.64, 4.3, 29.48], [3.64, 4.3, 27.23], [2.98, 2.32, 27.26], [2.98, 2.32, 25.05], [3.64, 4.29, 25.07], [3.65, 4.29, 22.88], [2.98, 2.32, 22.85], [2.98, 2.33, 20.66], [3.63, 4.3, 20.65], [3.67, 4.32, 18.58], [2.97, 2.33, 18.39], [5.61, 3.64, 29.36], [6.27, 5.61, 29.48], [6.27, 5.61, 27.23], [5.61, 3.64, 27.26], [5.61, 3.64, 25.05], [6.27, 5.61, 25.07], [6.26, 5.62, 22.88], [5.61, 3.63, 22.85], [5.62, 3.63, 20.66], [6.28, 5.61, 20.65], [6.24, 5.6, 18.59], [5.63, 3.65, 18.4], [0.34, 1.0, 29.36], [1.0, 2.98, 29.48], [1.0, 2.98, 27.23], [0.34, 1.0, 27.26], [0.34, 1.0, 25.05], [1.0, 2.98, 25.07], [0.99, 2.96, 22.88], [0.34, 1.0, 22.85], [0.34, 0.99, 20.66], [1.01, 2.99, 20.66], [1.02, 2.95, 18.59], [0.35, 0.99, 18.39], [4.29, 6.27, 29.36], [4.95, 1.66, 29.48], [4.95, 1.66, 27.23], [4.29, 6.27, 27.26], [4.29, 6.27, 25.05], [4.95, 1.66, 25.07], [4.95, 1.66, 22.86], [4.29, 6.27, 22.85], [4.28, 6.28, 20.66], [4.95, 1.66, 20.6], [4.95, 1.66, 18.46], [4.28, 6.26, 18.39]], "relaxed_positions_A": [[3.29, 6.58, 6.52], [1.65, 1.64, 7.98], [0.0, 0.0, 9.64], [1.65, 1.65, 11.31], [0.03, 0.04, 12.93], [1.65, 1.65, 14.52], [0.36, 0.25, 16.31], [3.29, 3.29, 6.52], [1.65, 4.94, 7.98], [0.0, 3.29, 9.64], [1.65, 4.94, 11.31], [6.55, 3.32, 12.93], [1.65, 4.95, 14.57], [6.35, 3.66, 16.31], [6.58, 6.58, 6.52], [4.94, 1.64, 7.98], [3.29, 0.0, 9.64], [4.94, 1.65, 11.31], [3.34, 6.57, 12.93], [4.95, 1.65, 14.64], [3.54, 6.24, 16.31], [6.58, 3.29, 6.52], [4.94, 4.94, 7.98], [3.29, 3.29, 9.64], [4.94, 4.94, 11.31], [3.27, 3.26, 12.93], [4.95, 4.95, 14.52], [2.95, 3.06, 16.31], [1.66, 4.95, 29.41], [2.32, 0.34, 29.53], [2.32, 0.34, 27.28], [1.66, 4.95, 27.31], [1.66, 4.95, 25.1], [2.32, 0.34, 25.12], [2.32, 0.35, 22.93], [1.66, 4.95, 22.91], [1.66, 4.95, 20.87], [2.31, 0.34, 20.7], [2.3, 0.37, 18.61], [1.66, 4.95, 17.02], [2.97, 2.32, 29.41], [3.63, 4.29, 29.53], [3.63, 4.29, 27.28], [2.97, 2.32, 27.31], [2.97, 2.32, 25.1], [3.63, 4.29, 25.12], [3.64, 4.29, 22.93], [2.98, 2.32, 22.91], [2.98, 2.33, 20.74], [3.63, 4.3, 20.7], [3.66, 4.31, 18.61], [2.97, 2.34, 18.42], [5.61, 3.63, 29.41], [6.27, 5.61, 29.53], [6.27, 5.61, 27.28], [5.61, 3.63, 27.31], [5.61, 3.64, 25.1], [6.27, 5.61, 25.12], [6.26, 5.62, 22.93], [5.61, 3.63, 22.91], [5.62, 3.63, 20.74], [6.27, 5.6, 20.7], [6.24, 5.6, 18.61], [5.63, 3.64, 18.42], [0.34, 1.0, 29.41], [1.0, 2.98, 29.53], [1.0, 2.98, 27.28], [0.34, 1.0, 27.31], [0.34, 1.0, 25.1], [1.0, 2.98, 25.12], [0.99, 2.96, 22.93], [0.34, 1.0, 22.91], [0.33, 0.99, 20.74], [1.0, 2.98, 20.7], [1.01, 2.95, 18.61], [0.35, 0.98, 18.42], [4.29, 6.27, 29.41], [4.95, 1.66, 29.53], [4.95, 1.66, 27.28], [4.29, 6.27, 27.31], [4.29, 6.27, 25.1], [4.95, 1.66, 25.12], [4.95, 1.66, 22.91], [4.29, 6.27, 22.91], [4.28, 6.28, 20.74], [4.95, 1.66, 20.65], [4.95, 1.66, 18.5], [4.27, 6.26, 18.42]], "largest_force_eV_per_A": 0.02}, "notes_on_the_results": {"warnings": ["The joined cell has rearranged, moving an atom of C in TiC by 1.5 Å, and another search could end elsewhere."]}, "run_times": ["structure search with the learned potential PET-MAD and D3 (88 atoms): 133 s on 16 vCPUs (AMD EPYC).", "r²SCAN+rVV10 relaxation of a slab in our DFT code, 3 runs (28 to 88 atoms): 52 to 385 s each on 16 vCPUs (AMD EPYC, Intel Xeon).", "r²SCAN+rVV10 single point of a slab in our DFT code, 3 runs (28 to 88 atoms): 46 to 375 s each on 16 vCPUs (Intel Xeon)."]}